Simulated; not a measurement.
{"formula": "KPt2S3", "space_group": "R-3m", "property": "point defect", "of": {"defect": "K vacancy"}, "method": {"name": "r²SCAN supercell at one k-point, searched from several starting structures in PBEsol, corrected for its size, and set against HSE06's band edges", "program": "VASP 6.6.1, with our DFT code for the band edges and the permittivity, and pydefect 0.10.1 for the correction"}, "notes": ["Charges from +3 to −1 were calculated, in a supercell of 48 atoms whose images lie 10.4 Å apart. There, at one mean-value k-point, away from Γ, VASP relaxed ten defect structures with PBEsol, and then, with r²SCAN, the best at each charge that the defect held. A relaxation stops, often at its first step in the second functional, once it is predicted to gain under 4 meV more in the first or 8 meV in the second, and that gain is counted. One that runs out of steps may have up to 50 meV left. The size correction (after Kumagai and Oba) uses a static permittivity of 5.4 to 13.2 by axis.", "This method has missed carriers that trap themselves on low-spin Co in its oxides, so it may miss one on Pt here, and a level near a band edge may in truth be deeper.", "The remaining notes are on the crystal's structure and ground state.", "The gap in r²SCAN is typically 20 to 30% too narrow, by our tests."], "caution": "Some of these results are doubtful; see the notes after them.", "values": {"host_band_gap_eV": 2.12, "stable_charges": [0, -1], "further_charges_may_be_stable": true, "transition_levels": [{"charges": "0/-1", "above_valence_band_eV": null, "below_conduction_band_eV": null}], "formation_energy_with_fermi_level_at_valence_band_top_eV": {"0": 1.23, "-1": 1.42}, "formation_energy_with_fermi_level_in_mid_gap_eV": 0.36, "growth_for_these_energies": {"favours_the_defect": "most", "chemical_potentials_from_elements_at_0_K_eV": {"K": -2.43}, "in_equilibrium_with": ["solid PtS₂ from the Materials Project", "solid PtS from the Materials Project"]}, "opposite_growth": {"chemical_potentials_from_elements_at_0_K_eV": {"K": -1.83}, "in_equilibrium_with": ["solid K₂Pt₅S₆ (structure by analogy)", "solid K₂PtS₂ from the Materials Project"], "adds_to_formation_energy_eV": 0.59}, "unpaired_electrons": {"0": 1, "-1": 0}}, "structure": {"cell": {"a": 7.087, "c": 19.208}, "sites": [["K", "6c", 0, 0, 0.194], ["Pt", "3a", 0, 0, 0], ["Pt", "9e", 0.5, 0, 0], ["S", "18h", 0.1704, 0.8296, 0.0613]], "relaxed_in": "r²SCAN", "starting_structure": "a measured one from the Crystallography Open Database"}, "ground_state": {"method": "r²SCAN", "program": "our DFT code", "energy_above_hull_meV_per_atom": 0, "magnetic_order": "none"}, "notes_on_the_results": {"notes": ["Aligned by the mean electrostatic potential, HSE06's valence-band top lies 0.47 eV below r²SCAN's, and its conduction-band bottom 0.25 eV above r²SCAN's, whose gap is 1.40 eV with the supercell's settings. These values leave out spin–orbit coupling, which narrows the ground state's gap by 0.10 eV. Unless it is said below, a deep level stays put while those edges move, so its depth changes by that edge's shift.", "At a charge of 0 the hole has a wide orbital made of the band's own states, so that hole's energy is counted from the valence-band top, and moves with it from r²SCAN to HSE06. It isn't clear whether one of its orbitals shifts with a band edge from r²SCAN to HSE06, which leaves its donor level (between 1.61 and 2.12 eV below the conduction-band bottom) and its acceptor level (between 0.19 and 0.50 eV above the valence-band top) unsettled.", "At a charge of 0, with one unpaired electron, its 9 nearest S (at first 3.30 to 3.85 Å away) move by under 0.05 Å on average, and its 4 nearest Pt (at first 3.37 to 3.73 Å away) move about 0.05 Å outwards. At a charge of −1, its 9 nearest S (at first 3.30 to 3.85 Å away) move by under 0.05 Å on average, and its 4 nearest Pt (at first 3.37 to 3.73 Å away) move about 0.05 Å outwards.", "The following capture's numbers are only for information, and aren't settled, since a carrier has a wide orbital, which so small a cell confines. At a charge of 0 the defect can capture an electron from the conduction-band bottom, which frees 1.92 eV. The atoms then move, by 1.7 amu^½ Å in mass-weighted distance, and give 0.15 eV to phonons, so the emission peaks at 1.77 eV. Of that relaxation, 0.06 eV is the correction for the cell's size, mostly for the ions' polarisation beyond it. The motion and its forces are only those within the cell. By the forces that set off that motion, the phonons' mean energy is 31 meV, and so the Huang–Rhys factor is 4.9. That makes the band 0.16 eV wide at half its height in the cold, and 0.22 eV at 300 K. The two states' parabolas cross 5.2 eV up, which is the classical barrier to capture without light. Any error in HSE06's gap passes into these energies.", "The charge +1 would be stable if its energy weren't taken to move with the valence-band top from r²SCAN to HSE06. In our runs HSE06 gave about two thirds of such defects a positive charge, so any level near that band may be wrong, and +1 may be stable.", "These numbers aren't settled, and are only for information. With the Fermi level at the valence-band top, the formation energy came out at 1.35 eV at a charge of +1. Counted from the valence-band top, the runs put the level (0/−1) at 0.19 eV.", "With the Fermi level less than 0.69 eV below the conduction-band bottom its energy is below zero, so it would form until it had pushed the Fermi level back."], "on_the_method": {"known_error": "This sort of defect wasn't checked systematically, but donors' levels deeper than 0.1 eV were 0.4 eV from measured ones on average, and anion vacancies' 0.6 eV; formation energies were 0.5 eV off for Schottky and Frenkel pairs, nearly all in halides, and a like calculation of neutral oxygen vacancies was 0.8 eV off."}}, "run_times": {"this_property": ["Our DFT code, r²SCAN single point (12 atoms, 50 k-points): 4 s on 4 vCPUs (Intel Xeon 6975P-C).", "Our DFT code, HSE06 single point (12 atoms, 4×4×4 k-mesh): 22 s on 16 vCPUs (AMD EPYC).", "Our DFT code, r²SCAN single point with band energies (12 atoms, 4×4×4 k-mesh, bands at 4 k-points): 9 s on 4 vCPUs (Intel Xeon).", "Our DFT code, r²SCAN DFPT Γ-point phonons, permittivity and Born charges with their ground state (12 atoms, 108 k-points, further k-points of its own for the field's response): 56 s on 16 vCPUs (AMD EPYC).", "pydefect, finite-size charge corrections, 12 runs: 1 to 3 s each on 4 vCPUs (AMD EPYC), summing to 22 s.", "Its runs, timed or not, include those on the perfect crystal, and any on an element, but not those behind its hull of competing phases."]}}